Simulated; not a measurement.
{"material": "HfO2 with Y on 9.38% of the cation sites and P on 9.38% of the cation sites, stress-free", "wanted": "its permittivity, stiffness and piezoelectric constants", "series": ["Fluorite oxides with 3 Y on cation sites and 3 P on cation sites, in a cell of 32 formula units, stress-free: the host changes", "HfO2 with 3 X on cation sites and 3 P on cation sites, in a cell of 32 formula units, stress-free: the element X changes", "HfO2 with n Y on cation sites and n P on cation sites, in a cell of 32 formula units, stress-free: the number n changes"], "method": "Plane-wave PAW DFT in our DFT code, at 0 K, in a neutral periodic cell of 32 formula units, Hf26Y3P3O64, with a smooth cutoff centred at 570 eV (510 in HSE06). Structures were searched with the learned potential PET-MAD, and relaxed on the forces of r²SCAN+rVV10. The cations are in one fixed quasi-random arrangement. The search for the tetragonal phase leans against forms in which Hf and Zr lose their eighth bond, so such a form can lie lower. The cell's edges are relaxed and its angles held, but for the monoclinic one. Values in r²SCAN, PBEsol, LDA and HSE06 are each relaxed again in that functional, on its own lattice. Gaps are between the last filled and the first empty level on four k-points that include Γ, after a search for lower electronic states. Optical permittivities and Born charges are by perturbation theory, on k-points that our DFT code refines. The ions' harmonic response, the stiffness and the Berry phases are by finite differences on the k-point (¼, ¼, ¼), and in HSE06 on those four points.", "definitions": "Permittivities are relative and at fixed strain, stiffnesses are at fixed field, and piezoelectric constants are the proper ones. All are those of one domain, with no part from moving walls, hopping defects or a change of phase. Axes 1, 2 and 3 are x, y and z, which lie along or near each cell's a, b and c. In the polar phase a is the long axis, and c points along the polarisation as counted from the fluorite structure. The tetragonal phase has a cell like the fluorite's, and its fourfold axis is that of its largest shift, which is usually a. d33f is along c, with the plane across it clamped. A mean is a third of the trace. The effective polar frequency is that at which one vibration with all the Born charges' strength would give the ions' part of the permittivity. The shifts are means along axis 3, for a field or a strain along it, and linearity is tested only there. Coordinations are Hoppe's effective ones.", "known_errors": ["Mean errors of r²SCAN+rVV10 against measurements at room temperature, with marks that were set beforehand: monoclinic and polar fluorites' static permittivity, 17% on 4 values (mark 25%); bulk yttria-stabilised zirconia's static permittivity, 21% on 4 values (mark 20%) and 44% on 1 change with doping, which misses; doped tetragonal and cubic films' static permittivity, 41% on 6 values (mark 25%), which misses; yttria-stabilised zirconia's optical permittivity, 9% on 1 value (mark 10%).", "For HfO2 and its alloys alone, the sizes were off by these amounts: static permittivity −31 to +145% (8 values).", "For ZrO2 and its alloys alone, the sizes were off by these amounts: static permittivity −11 to +27% (6 values); optical permittivity +9% (1 value).", "Laboratories differ by up to about half on these permittivities. Stiffnesses, piezoelectric constants, strained films and uncompensated vacancies weren't checked against measurements.", "Against denser k-meshes, in one or two doped cells, the semilocal permittivities, stiffnesses and e33 moved by 0.2% at most, and the shears' e by under 2%, but the one k-point splits tetragonal HfO2's two equal principal values by up to 6%.", "In 16 polar cells VASP, along our DFT code's patterns of shifts, differed on average by 2.9% in the ions' part of ε33, 3.7% in e33 and 0.6% in C33.", "In 3 doped hafnias, the standard deviation between two or three quasi-random arrangements was 0 to 2% in the monoclinic phase's mean static permittivity, 1 to 5% in the polar one's, 18 to 39% in the tetragonal one's and 7 to 43% in e33.", "In 5 doped zirconias, the standard deviation between two or three quasi-random arrangements was 0 to 1% in the monoclinic phase's mean static permittivity, 1 to 10% in the polar one's, 2 to 7% in the tetragonal one's and 3 to 32% in e33."], "doubts": ["Some of these results are doubtful; see the notes after them."], "phases": {"polar orthorhombic (Pca2₁)": {"not_found": "It distorted past our own limits for counting it as that phase, or changed its variant. It ended 0.44 Å rms from the pure polar phase, with 9 atoms over 0.7 Å from its sites, and 45% of the way to the tetragonal phase."}, "tetragonal (P4₂/nmc)": {"mean_static_permittivity": {"r²SCAN+rVV10": 32.6, "r²SCAN": 32.4, "PBEsol": 45.1, "LDA": 34.1, "HSE06": 31.1}, "static_permittivity's_principal_values": {"r²SCAN+rVV10": [23.9, 30.5, 43.5], "r²SCAN": [23.6, 31.7, 41.8], "PBEsol": [27.4, 33.2, 74.8], "LDA": [26.7, 28.4, 47.1], "HSE06": [24.1, 28.8, 40.4]}, "mean_optical_permittivity": {"r²SCAN+rVV10": 4.48, "r²SCAN": 4.44, "PBEsol": 4.85, "LDA": 4.88, "HSE06": 4.18}, "gap_eV": {"r²SCAN+rVV10": 4.79, "r²SCAN": 4.81, "PBEsol": 4.24, "LDA": 4.22, "HSE06": 6.0}, "lattice_constants_A": {"r²SCAN+rVV10": [5.101, 5.17, 5.073], "r²SCAN": [5.108, 5.2, 5.094], "PBEsol": [5.105, 5.159, 5.074], "LDA": [5.06, 5.105, 5.027], "HSE06": [5.112, 5.196, 5.1]}, "share_of_Hf_and_Zr_with_eight_bonds_of_those_that_vacancies_allow": {"r²SCAN+rVV10": 0.62, "r²SCAN": 0.58, "PBEsol": 0.5, "LDA": 0.62, "HSE06": 0.46}, "no_value": {"r²SCAN+rVV10": "It's unstable against some strain, so nothing that rests on its stiffness is given."}, "what_explains_them_in_r²SCAN+rVV10": {"volume_per_cation_site_A3": 33.44, "density_g_per_cm3": 9.347, "by_element": {"Y": {"coordination": 7.1, "bond_A": 2.293, "bader_charge_e": 2.26, "mean_born_charge_e": 3.97, "shift_against_O_pm_per_MV_per_cm": 0.96}, "Hf": {"coordination": 6.1, "bond_A": 2.111, "bader_charge_e": 2.73, "mean_born_charge_e": 5.19, "shift_against_O_pm_per_MV_per_cm": 1.37}, "P": {"coordination": 4.0, "bond_A": 1.564, "bader_charge_e": 3.87, "mean_born_charge_e": 4.07, "shift_against_O_pm_per_MV_per_cm": -0.37}, "O": {"coordination": 2.8, "bond_A": 2.013, "bader_charge_e": -1.4, "mean_born_charge_e": -2.48}}, "largest_shear_stress_that_the_held_shape_leaves_GPa": 1.4, "anions'_mean_tetragonal_shift_along_a_b_c_A": [0.16, 0.29, 0.1], "effective_polar_frequency_per_cm": 232, "ions'_part_of_the_permittivity_33": {"linear": 27.7, "between fields of ±1 MV/cm": 27.9}}}, "monoclinic (P2₁/c)": {"mean_static_permittivity": {"r²SCAN+rVV10": 17.4, "r²SCAN": 18.0, "PBEsol": 18.2, "LDA": 17.0, "HSE06": 17.7}, "static_permittivity's_principal_values": {"r²SCAN+rVV10": [15.0, 15.8, 21.3], "r²SCAN": [15.2, 16.1, 22.8], "PBEsol": [15.7, 16.5, 22.4], "LDA": [14.9, 15.9, 20.2], "HSE06": [14.4, 15.6, 23.1]}, "mean_optical_permittivity": {"r²SCAN+rVV10": 4.3, "r²SCAN": 4.26, "PBEsol": 4.64, "LDA": 4.68, "HSE06": 4.0}, "Hill_bulk_and_shear_moduli_GPa": {"r²SCAN+rVV10": [162, 76]}, "gap_eV": {"r²SCAN+rVV10": 4.24, "r²SCAN": 4.32, "PBEsol": 3.69, "LDA": 3.6, "HSE06": 5.54}, "lattice_constants_A": {"r²SCAN+rVV10": [5.361, 5.192, 5.145], "r²SCAN": [5.389, 5.218, 5.154], "PBEsol": [5.363, 5.196, 5.15], "LDA": [5.305, 5.139, 5.11], "HSE06": [5.401, 5.234, 5.154]}, "what_explains_them_in_r²SCAN+rVV10": {"angles_deg": [90.0, 90.0, 100.8], "volume_per_cation_site_A3": 35.17, "density_g_per_cm3": 8.889, "by_element": {"Y": {"coordination": 6.2, "bond_A": 2.24, "bader_charge_e": 2.24, "mean_born_charge_e": 3.92, "shift_against_O_pm_per_MV_per_cm": 0.57}, "Hf": {"coordination": 6.3, "bond_A": 2.112, "bader_charge_e": 2.72, "mean_born_charge_e": 5.09, "shift_against_O_pm_per_MV_per_cm": 0.62}, "P": {"coordination": 4.0, "bond_A": 1.555, "bader_charge_e": 3.87, "mean_born_charge_e": 4.05, "shift_against_O_pm_per_MV_per_cm": -0.03}, "O": {"coordination": 2.8, "bond_A": 2.009, "bader_charge_e": -1.39, "mean_born_charge_e": -2.44}}, "largest_shear_stress_that_the_held_shape_leaves_GPa": 5.1, "effective_polar_frequency_per_cm": 333, "ions'_part_of_the_permittivity_33": {"linear": 13.5, "between fields of ±1 MV/cm": 13.5}}}}, "changes": {"from": "HfO2, stress-free", "the tetragonal phase's mean static permittivity": {"r²SCAN+rVV10": -47.0, "r²SCAN": -89.7, "PBEsol": -40.3, "LDA": -22.1, "HSE06": -50.2, "methods_agree_on_the_sign": "yes"}, "the monoclinic phase's mean static permittivity": {"r²SCAN+rVV10": 0.1, "r²SCAN": 0.4, "PBEsol": 0.0, "LDA": -0.5, "HSE06": 0.7, "methods_agree_on_the_sign": "no"}}, "r²SCAN+rVV10_structure_of_the_tetragonal_phase": {"cell_A": [[10.202, 0.0, 0.0], [0.0, 10.34, 0.0], [0.0, 0.0, 10.145]], "fractional_positions": {"Y": "0.0076 0.0039 0.9971; 0.4951 0.2440 0.2490; 0.5086 0.4961 0.5053", "Hf": "0.9872 0.0157 0.5026; 0.9985 0.2505 0.2487; 0.9973 0.2539 0.7498; 0.9939 0.5030 0.9937; 0.0059 0.5092 0.4964; 0.9946 0.7678 0.2469; 0.0058 0.7489 0.7519; 0.2594 0.9907 0.2295; 0.2450 0.0063 0.7396; 0.2329 0.2512 0.0109; 0.2549 0.2554 0.4971; 0.2458 0.4977 0.7413; 0.2655 0.7370 0.9930; 0.2186 0.7790 0.4881; 0.5097 0.0005 0.9970; 0.4848 0.0070 0.5038; 0.4985 0.2404 0.7504; 0.4887 0.4841 0.9921; 0.4967 0.7441 0.2492; 0.7373 0.9921 0.2645; 0.7502 0.0062 0.7600; 0.7415 0.2533 0.0061; 0.7619 0.2582 0.4855; 0.7512 0.4911 0.7536; 0.7679 0.7631 0.0061; 0.7386 0.7490 0.5090", "P": "0.2514 0.5039 0.2424; 0.5077 0.7289 0.7597; 0.7561 0.5062 0.2489", "O": "0.1265 0.1151 0.1462; 0.1098 0.1684 0.3946; 0.1107 0.1184 0.6371; 0.1394 0.1436 0.8773; 0.0805 0.3509 0.0927; 0.1542 0.4239 0.3287; 0.1291 0.3789 0.5941; 0.1180 0.3918 0.8516; 0.1747 0.5908 0.1422; 0.0847 0.6644 0.3883; 0.1622 0.6309 0.6241; 0.1022 0.6407 0.8889; 0.1341 0.8470 0.1248; 0.1175 0.9154 0.3701; 0.0929 0.8739 0.6168; 0.1636 0.8768 0.8657; 0.3678 0.1342 0.1076; 0.3635 0.0935 0.3689; 0.3660 0.1468 0.6190; 0.3957 0.0713 0.8504; 0.3357 0.4089 0.1540; 0.3979 0.3432 0.4060; 0.3784 0.3877 0.6568; 0.3848 0.3254 0.9081; 0.4304 0.6493 0.0939; 0.3394 0.5863 0.3345; 0.4246 0.6419 0.6678; 0.3314 0.5684 0.9001; 0.3750 0.8886 0.0977; 0.3572 0.8417 0.3511; 0.3433 0.8998 0.5986; 0.4167 0.8106 0.8496; 0.6269 0.0950 0.1312; 0.6275 0.1461 0.3911; 0.6010 0.0769 0.6486; 0.6286 0.1500 0.8831; 0.5951 0.3496 0.0944; 0.6701 0.4157 0.3383; 0.6300 0.3319 0.6118; 0.6125 0.3984 0.8532; 0.6747 0.5907 0.1515; 0.5875 0.6644 0.3973; 0.6813 0.5834 0.6036; 0.5938 0.6467 0.8595; 0.6304 0.8432 0.1452; 0.6200 0.9011 0.4031; 0.5985 0.8129 0.6707; 0.6603 0.9061 0.9072; 0.8738 0.1629 0.1182; 0.8721 0.1076 0.3610; 0.8674 0.1535 0.6132; 0.8812 0.1222 0.8568; 0.8480 0.4207 0.1610; 0.9168 0.3550 0.4029; 0.8921 0.4031 0.6473; 0.8710 0.3675 0.8999; 0.9244 0.6618 0.0969; 0.8397 0.5937 0.3432; 0.9121 0.6597 0.5975; 0.8519 0.6175 0.8664; 0.8666 0.8987 0.1287; 0.8652 0.8512 0.3743; 0.8365 0.9067 0.6128; 0.8934 0.8609 0.8689"}}, "notes_on_the_results": {"doubts": ["In every method the tetragonal cell has distorted with the cell's own period, and only 46 to 62% of the Hf and Zr that could have eight bonds keep them. That can halve its permittivity.", "In r²SCAN+rVV10 the tetragonal cell would deform if it were wholly free, so its permittivity is only that of a held cell. The other methods weren't tested for that."]}, "run_times": ["one phase's search with PET-MAD, and its r²SCAN+rVV10 relaxations in our DFT code, 6 runs (96 atoms): 421 to 875 s each on 8 vCPUs (AMD EPYC, Intel Xeon).", "r²SCAN+rVV10 relaxations and responses to fields and strains, for 2 phases, in our DFT code (96 atoms): 3,292 s on 16 vCPUs (Intel Xeon).", "the phases relaxed again in r²SCAN, in our DFT code, with steps from PET-MAD (96 atoms): 189 s on 8 vCPUs (AMD EPYC).", "r²SCAN relaxations and responses to fields and strains, for 2 phases, in our DFT code (96 atoms): 1,795 s on 16 vCPUs (Intel Xeon).", "the phases relaxed again in PBEsol, in our DFT code, with steps from PET-MAD (96 atoms): 160 s on 8 vCPUs (Intel Xeon).", "PBEsol relaxations and responses to fields and strains, for 2 phases, in our DFT code (96 atoms): 757 s on 16 vCPUs (AMD EPYC).", "the phases relaxed again in LDA, in our DFT code, with steps from PET-MAD (96 atoms): 159 s on 8 vCPUs (Intel Xeon).", "LDA relaxations and responses to fields and strains, for 2 phases, in our DFT code (96 atoms): 651 s on 16 vCPUs (AMD EPYC).", "HSE06 relaxations and responses to fields and strains, for 2 phases, in our DFT code (96 atoms): 10,983 s on 16 vCPUs (Intel Xeon)."]}